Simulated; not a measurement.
{"formula": "ScSI", "space_group": "Pmmn", "property": "relaxed structure and ground state", "method": {"name": "revPBE+D3", "program": "dft", "in_general": "The crystal is relaxed with density functional theory in a plane-wave PAW code, using revPBE+D3, with spin. That is revPBE, a GGA functional, with the D3(BJ) correction for dispersion forces. DFT starts from a learned potential's guess (PET-MAD or PET-OMat) where that lies near the starting structure, and from the starting structure too where the guess goes far. A few collinear magnetic orders are tried wherever a moment survives, and the relaxation keeps the starting symmetry unless such an order lowers it. All this is at 0 K, for perfectly ordered crystals, without zero-point energy, spin–orbit coupling or a Hubbard U.", "caveats": ["Spin–orbit coupling, which is left out, may narrow this gap. In our tests on 207 iodides, pooled over methods from PBE and r²SCAN to hybrids and G₀W₀, it took 0.2 eV off the gap in the median, and up to 0.5."]}, "values": {"volume_Å3_per_atom": 27.71, "density_g_per_cm3": 4.07, "formation_energy_eV_per_atom": -1.69, "band_gap_eV": 1.42, "least_direct_gap_eV": 1.59, "magnetic_order": "none"}, "structure": {"origin_choice": 2, "cell": {"a": 3.852, "b": 5.052, "c": 8.545}, "sites": [["Sc", "2a", 0.25, 0.25, 0.1121], ["S", "2b", 0.25, 0.75, 0.0872], ["I", "2b", 0.25, 0.75, 0.6409]], "relaxed_in": "revPBE+D3", "starting_structure": "a calculated one, made by putting other elements into a structure from the Materials Project or the Crystallography Open Database and relaxing it with the learned potential PET-OMat", "before_relaxation": {"space_group": "Pmmn", "origin_choice": 2, "cell": {"a": 3.927, "b": 5.105, "c": 10.147}, "sites": [["Sc", "2a", 0.25, 0.25, 0.0992], ["S", "2b", 0.25, 0.75, 0.0671], ["I", "2b", 0.25, 0.75, 0.6909]]}}, "notes_on_the_results": {"notes": ["Relaxed ScSI: space group Pmmn, 6 atoms in the primitive cell, 27.71 Å³ per atom, 4.07 g/cm³", "Neighbours: Sc has 4 S (2 at 2.53 and 2 at 2.57 Å) and 2 I at 2.86 Å [ScS₄I₂ octahedron, angles 85 to 97°]. S has 4 Sc (2 at 2.53 and 2 at 2.57 Å). I has 2 Sc at 2.86 Å (85° apart). The shortest Sc–Sc distance is 3.71 Å.", "The strongest bonds, judged by their lengths, form layers, and the shortest contact between those is I–I at 3.99 Å.", "DFT ends in this structure both from the starting structure and from a learned potential's guess.", "Formation energy: −1.690 eV per atom, from hcp Sc (space group P6_3/mmc), orthorhombic S₈ (space group Fddd) and solid I₂ (space group Cmce).", "Magnetism: no moments survive from a start with parallel spins.", "Band gap (revPBE+D3): 1.42 eV, indirect, from Γ to the zone-boundary point k = (0.5, 0, 0). The least direct gap is 1.59 eV, at Γ. Spin–orbit coupling, which is left out, may narrow this gap. In our tests on 207 iodides, pooled over methods from PBE and r²SCAN to hybrids and G₀W₀, it took 0.2 eV off the gap in the median, and up to 0.5. Here k is in the reciprocal axes of the conventional cell."]}, "run_times": {"this_calculation": ["revPBE+D3 single point, 2 runs (6 atoms, 48 k-points, spin-polarised): 12 s each on 4 vCPUs (Intel Xeon).", "revPBE+D3 relaxation, 5 runs (6 atoms): from 5 s (60 k-points, 4 steps) to 11 s (48 k-points, 7 steps) on 4 vCPUs, summing to 36 s.", "revPBE+D3 single point with band energies, 2 runs (6 atoms, 60 k-points): 3 s (bands at 18 k-points) and 5 s (bands at 103 k-points) on 4 vCPUs (AMD EPYC).", "s-dftd3, D3 dispersion energies at several volumes (6 atoms): 1 s on 4 vCPUs (AMD EPYC).", "Together these used 4.6 vCPU-minutes."]}}